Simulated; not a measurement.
{"formula": "Pt", "space_group": "Fm-3m", "property": "surface energy and work function", "of": {"face": "(1 1 0)", "termination": "Pt, with Pt at 1.39 Å beneath it as cut"}, "method": {"name": "r²SCAN on a slab", "program": "dft", "known_error": "In our r²SCAN tests, work functions were 0.2 eV too low on average and up to 0.7 (37 faces of 16 crystals), and five elements' mean surface energies within 21% of measurement; compounds' are untested."}, "notes": ["The surface stress is rough: in our test on one face of a metal, it went from 0.8 to 1.9 N/m with the mesh and the thickness.", "The cut breaks 54.7 Pt–Pt (2.79 Å) bonds per nm², for the two new faces together.", "The slab is bare and stoichiometric. A learned potential (PET-OMat) chose its cut and starting positions, from which r²SCAN relaxed it. A reconstruction may have been missed, and no other thickness was tried.", "The values leave out spin–orbit coupling."], "caution": "The crystal's structure or ground state is in some doubt; see the notes after the results.", "structure": {"cell": {"a": 3.94}, "sites": [["Pt", "4a", 0, 0, 0]], "relaxed_in": "r²SCAN", "starting_structure": "a measured one from the Crystallography Open Database", "slab": {"atoms": 11, "thickness_A": 15.3, "surface_cell": {"a": 2.79, "b": 3.94, "gamma": 90.0}}}, "values": {"surface_energy_J_per_m2": 2.11, "work_function_eV": 5.33, "tensile_surface_stress_averaged_over_directions_N_per_m": 2.0, "outer_atoms_move_out_from_slab_middle_A": {"Pt": -0.14}}, "measured": ["The measured work function is 5.65 eV, by photoelectric or contact-potential measurements, on a polycrystal (quoted by Nedrygailov et al., Scientific Reports, 2019).", "The measured work function is 5.75 ± 0.13 eV, on the (100) face (quoted by Patra et al., arXiv:1702.08515, 2017).", "The measured work function is 5.53 ± 0.13 eV, on the (110) face (quoted by Patra et al., arXiv:1702.08515, 2017).", "The measured work function is 5.91 eV, on the (111) face (quoted by Patra et al., arXiv:1702.08515, 2017).", "The measured work function is 5.12 eV, on the (331) face, on a single crystal (quoted by Tran et al., arXiv:1902.07811, 2019).", "The measured mean surface energy is 2.49 J/m², by extrapolating the liquid's surface tension to 0 K (quoted by Dannenberg et al., arXiv:0909.0420, 2009).", "A measured value depends on the face, and on how clean and flat the surface was.", "Measured on Pt (Fm-3m): mean surface energy 2.28 J/m² (polycrystal).", "Measured on Pt (Fm-3m): mean surface energy 2.28 J/m² (at the melting point).", "Measured: work function 5.35 eV (fcc, (110) face).", "Measured: work function 5.84 eV (single crystal, (110) face, field emission).", "Measured: work function 5.4 eV ((110) face)."], "ground_state": {"method": "r²SCAN", "program": "dft", "energy_above_hull_meV_per_atom": 0, "magnetic_order": "none"}, "notes_on_the_results": {"notes": ["Another cut of this face gives 1.9 J/m².", "The remaining notes are on the crystal's structure and ground state.", "Learned potentials relaxed some other structures of this formula and put them higher, and DFT didn't calculate them, so one may still be lower."]}, "run_times": {"this_property": ["The learned potential PET-OMat, screening and relaxations of candidate slabs, 3 runs (at most 112 atoms): from 16 s (1 face) to 44 s (7 faces) on 16 vCPUs, summing to 80 s.", "r²SCAN relaxation in a fixed cell, 2 runs (169 k-points, cell with vacuum): 31 s (7 atoms, 4 steps) and 81 s (8 atoms, 5 steps) on 4 vCPUs (Intel Xeon).", "r²SCAN relaxation in a fixed cell, 2 runs (cell with vacuum): 66 s (11 atoms, 130 k-points, 4 steps) and 2.7 min (22 atoms, 65 k-points, 5 steps) on 16 vCPUs (Intel Xeon).", "r²SCAN single point, 6 runs: from 6 s (1 atom, 11,600 k-points) to 76 s (11 atoms, 280 k-points, cell with vacuum) on 4 vCPUs, summing to 2.5 min.", "r²SCAN single point, 2 runs: 33 s (2 atoms, 6,580 k-points) and 43 s (22 atoms, 140 k-points, cell with vacuum) on 16 vCPUs.", "Together these used 2.0 vCPU-hours.", "These runs were for 4 cuts of its faces together."]}}